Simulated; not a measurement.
{"material": "amorphous C₉₀H₁₀ at 2.555 g/cm³", "family": "covalent amorphous films", "design": {"base": "C", "second": "H", "second_percent": 10, "third": null, "third_percent": 0, "fourth": null, "fourth_percent": 0, "packing": 78}, "nominal_atomic_percent": {"C": 90.0, "H": 10.0}, "method": "One cell of this glass, which learned potentials quenched from the melt and DFT then relaxed. One cell's values scatter about the glass's. Springs hindered gas molecules from forming while it was hot, and where there is Si they also hinder any O from bonding to C or H. The density is an input. So fast a quench leaves far more dangling bonds than a real film has, and the composition may really crystallise or unmix. VASP then calculated the cells in r²SCAN+rVV10 at one k-point, without spin. A cell counts as relaxed if no force is over 0.15 eV/Å. A learned potential proposes how the ions follow a strain or a field, and directions in which it slides are pinned. That can leave one cell's modulus a fifth too high. The moduli are Voigt's averages, an upper bound. Neighbours are counted within 0.4 Å of the sum of their covalent radii but not across four-membered rings, and their means are over the atoms other than hydrogen. The mean bond length averages each kind of bond's median, and leaves out bonds to hydrogen. The formation energy is from the elements' crystals and molecules, whose runs had their own cutoff and k-meshes, with no correction. The electrons' responses are plain r²SCAN's. The spectrum is of independent electrons on a finer mesh, with the empty bands raised by HSE06's shift. The index is at 633 nm, from ε∞ in a finite field, with that spectrum's dispersion. A defect's absorption can pull a cell's index below √ε∞.", "check_against_measurements": {"summary": "Against measurements on deposited films, at their measured densities, this method's mean error, and its root-mean-square error in a change, were: Young's modulus 15% high and 31% (9 cases, and 4 with no value); index 31% high and 76% (10 cases, and 7 with no value); dielectric constant κ 4% low and 23% (13 cases, and 1 with no value). Over amorphous materials of all sorts, they were 1% high and 2% for 50 bond lengths, and 1% high and 13% for 53 coordination numbers. The index did no better than predicting no change. No formation energy or thermal conductivity was compared.", "properties": {"Young's modulus": {"bar": "missed, with an error in a change of 31%, against a bar of 22% and 143% for predicting no change", "least_change_taken_as_resolved": "37%"}, "dielectric constant κ": {"bar": "missed, with an error in a change of 23%, against a bar of 15% and 40% for predicting no change", "least_change_taken_as_resolved": "27%"}, "mean bond length": {"bar": "missed, with an error in a change of 2.7% among films, against a bar of 2% and 22% for predicting no change", "least_change_taken_as_resolved": "4%"}, "mean coordination number": {"bar": "missed, with an error in a change of 13% (15% among films), against a bar of 10% and 69% for predicting no change", "least_change_taken_as_resolved": "17%"}}, "failed": {"refractive index": "an error in a change of 76%, against a bar of 3.5% and 18% for predicting no change"}}, "atoms_in_the_cell": {"C": 95, "H": 10}, "density_g_per_cm3": 2.555, "youngs_modulus_gpa": 418.337, "mean_coordination": 3.432, "mean_bond_length_angstrom": 1.497, "formation_energy_ev_per_atom": 0.537, "pressure_gpa": 4.377, "bulk_modulus_gpa": 255.116, "shear_modulus_gpa": 170.513, "failures": [], "structure_from_the_learned_potential": {"cubic_cell_side_angstrom": 9.078, "positions_angstrom": {"C": [[8.316, 7.296, 3.347], [2.303, 6.431, 2.07], [4.003, 5.628, 0.595], [1.309, 7.783, 0.251], [4.329, 3.182, 0.546], [8.931, 1.525, 8.878], [3.053, 7.434, 7.494], [0.754, 3.591, 1.564], [8.123, 7.638, 8.885], [6.889, 5.156, 6.797], [4.729, 4.899, 7.574], [2.569, 1.103, 1.076], [1.143, 7.221, 1.6], [4.163, 1.047, 8.574], [8.733, 1.828, 6.036], [7.63, 1.236, 8.14], [2.488, 6.024, 7.098], [6.644, 3.283, 4.964], [6.829, 6.88, 3.6], [9.035, 6.122, 6.992], [5.366, 1.042, 0.501], [3.344, 4.813, 7.065], [6.603, 1.026, 5.72], [1.245, 8.811, 5.918], [0.284, 3.163, 3.915], [7.93, 0.799, 6.694], [6.816, 5.963, 5.656], [3.609, 0.349, 4.367], [1.314, 3.915, 4.879], [2.968, 5.566, 5.668], [5.45, 7.166, 8.19], [1.469, 3.394, 6.186], [4.74, 0.022, 1.354], [6.657, 5.625, 4.338], [2.596, 5.336, 3.076], [1.022, 2.603, 2.642], [5.48, 8.65, 2.553], [0.778, 4.841, 8.643], [2.133, 2.89, 8.528], [5.062, 0.332, 3.942], [0.589, 2.462, 6.751], [1.956, 1.299, 2.488], [5.86, 7.196, 2.478], [7.985, 5.327, 7.51], [8.715, 1.105, 1.197], [0.852, 2.128, 8.133], [6.601, 6.947, 1.169], [5.458, 2.454, 1.185], [8.56, 1.953, 4.568], [0.051, 8.589, 6.834], [0.254, 8.152, 8.411], [3.251, 2.156, 0.162], [8.516, 4.211, 1.902], [6.905, 8.041, 4.687], [5.584, 1.849, 6.477], [7.711, 4.694, 0.765], [5.835, 8.93, 5.204], [8.016, 7.22, 1.097], [7.421, 7.223, 5.745], [4.243, 3.239, 3.246], [4.76, 1.001, 7.177], [3.876, 4.398, 1.23], [6.061, 1.473, 3.421], [3.147, 6.603, 0.948], [1.206, 0.249, 4.562], [8.445, 4.792, 8.714], [2.769, 7.735, 9.062], [1.141, 5.682, 7.563], [8.932, 7.138, 2.067], [5.727, 4.329, 6.915], [9.024, 0.677, 3.826], [8.572, 7.31, 6.41], [6.585, 7.879, 8.869], [3.506, 4.335, 2.569], [5.215, 2.455, 2.658], [2.168, 4.996, 4.537], [7.469, 0.598, 1.336], [4.807, 8.738, 6.365], [2.624, 3.497, 7.131], [1.427, 3.891, 0.383], [7.864, 8.751, 3.665], [8.228, 3.988, 3.238], [5.144, 5.778, 8.737], [0.439, 1.213, 2.424], [5.816, 3.213, 6.079], [7.074, 4.292, 4.081], [6.99, 1.939, 4.561], [4.574, 7.629, 7.293], [2.348, 0.604, 3.79], [3.514, 9.019, 0.511], [2.493, 8.427, 6.398], [6.372, 5.453, 0.782], [6.704, 0.419, 0.059], [3.551, 8.85, 5.63], [6.828, 0.339, 2.626]], "H": [[4.092, 3.128, 4.312], [4.989, 6.554, 2.57], [1.696, 0.866, 0.483], [4.689, 3.477, 8.644], [6.426, 2.913, 0.965], [7.137, 2.21, 8.04], [3.331, 2.733, 6.772], [5.843, 5.03, 1.624], [8.927, 6.95, 4.175], [3.785, 6.2, 5.347]]}}, "structure_relaxed_by_dft": {"cubic_cell_side_angstrom": 9.078, "positions_angstrom": {"C": [[8.312, 7.303, 3.353], [2.292, 6.43, 2.078], [4.008, 5.632, 0.608], [1.295, 7.771, 0.238], [4.338, 3.184, 0.552], [8.959, 1.49, 8.877], [3.052, 7.443, 7.509], [0.746, 3.617, 1.565], [8.106, 7.627, 8.886], [6.885, 5.148, 6.791], [4.728, 4.898, 7.573], [2.572, 1.108, 1.088], [1.125, 7.209, 1.589], [4.152, 1.067, 8.585], [8.722, 1.842, 6.046], [7.637, 1.219, 8.139], [2.497, 6.037, 7.103], [6.654, 3.282, 4.972], [6.833, 6.887, 3.604], [9.055, 6.094, 6.934], [5.366, 1.057, 0.502], [3.349, 4.823, 7.057], [6.609, 1.027, 5.728], [1.241, 8.814, 5.929], [0.285, 3.166, 3.917], [7.936, 0.788, 6.694], [6.758, 5.958, 5.663], [3.605, 0.356, 4.374], [1.312, 3.929, 4.879], [2.974, 5.582, 5.668], [5.459, 7.154, 8.181], [1.464, 3.404, 6.182], [4.752, 0.02, 1.352], [6.672, 5.622, 4.337], [2.609, 5.353, 3.082], [1.019, 2.603, 2.648], [5.475, 8.647, 2.557], [0.782, 4.837, 8.623], [2.142, 2.899, 8.526], [5.059, 0.345, 3.955], [0.584, 2.475, 6.758], [1.947, 1.316, 2.497], [5.843, 7.187, 2.49], [8.006, 5.31, 7.471], [8.718, 1.101, 1.199], [0.864, 2.118, 8.132], [6.584, 6.941, 1.174], [5.467, 2.458, 1.19], [8.559, 1.957, 4.574], [0.043, 8.569, 6.821], [0.235, 8.127, 8.392], [3.255, 2.164, 0.171], [8.525, 4.242, 1.884], [6.898, 8.046, 4.695], [5.592, 1.853, 6.481], [7.714, 4.688, 0.753], [5.826, 8.937, 5.209], [8.005, 7.217, 1.096], [7.385, 7.214, 5.76], [4.227, 3.223, 3.249], [4.765, 1.019, 7.185], [3.881, 4.401, 1.236], [6.06, 1.472, 3.426], [3.147, 6.606, 0.959], [1.202, 0.246, 4.57], [8.457, 4.806, 8.695], [2.764, 7.736, 9.065], [1.157, 5.681, 7.535], [8.92, 7.146, 2.069], [5.725, 4.333, 6.918], [9.019, 0.683, 3.835], [8.575, 7.279, 6.372], [6.584, 7.877, 8.865], [3.503, 4.332, 2.574], [5.222, 2.461, 2.665], [2.165, 5.017, 4.536], [7.469, 0.598, 1.332], [4.806, 8.75, 6.385], [2.635, 3.501, 7.126], [1.419, 3.893, 0.375], [7.863, 8.754, 3.67], [8.227, 4.004, 3.237], [5.15, 5.768, 8.738], [0.431, 1.218, 2.436], [5.831, 3.219, 6.076], [7.095, 4.296, 4.069], [6.998, 1.939, 4.561], [4.563, 7.64, 7.315], [2.346, 0.616, 3.799], [3.513, 9.029, 0.524], [2.491, 8.439, 6.414], [6.374, 5.443, 0.786], [6.696, 0.411, 0.054], [3.546, 8.854, 5.64], [6.825, 0.333, 2.629]], "H": [[4.051, 3.103, 4.313], [4.969, 6.546, 2.604], [1.701, 0.854, 0.498], [4.69, 3.46, 8.643], [6.448, 2.897, 0.968], [7.173, 2.215, 8.07], [3.351, 2.742, 6.766], [5.856, 4.997, 1.63], [8.939, 6.956, 4.173], [3.789, 6.219, 5.333]]}}, "run_times": ["melt and quenches on learned NEPs in LAMMPS, and an anneal on PET-MAD-S 1.6, 6 runs (105 to 111 atoms): 5,187 to 5,590 s each on 4 vCPUs (AMD EPYC).", "r²SCAN+rVV10 relaxation in VASP, 4 runs (105 to 111 atoms): 297 to 408 s each on 16 vCPUs (AMD EPYC, Intel Xeon).", "a step, with no result, 2 runs: 70 to 6,267 s each on 16 vCPUs (AMD EPYC).", "r²SCAN+rVV10 elastic constants in VASP, 4 runs (105 to 111 atoms): 412 to 1,049 s each on 16 vCPUs (AMD EPYC, Intel Xeon).", "HSE06 levels in VASP, 2 runs (105 to 106 atoms): 88 to 113 s each on 16 vCPUs (AMD EPYC).", "r²SCAN optical spectrum in VASP, 2 runs (105 to 106 atoms): 223 to 285 s each on 16 vCPUs (AMD EPYC, Intel Xeon)."]}